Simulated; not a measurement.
{"formula": "MnGa4", "space_group": "Im-3m", "property": "phonon spectrum", "method": {"name": "harmonic phonons by finite displacements in r²SCAN", "program": "The DFT code for the forces and phonopy 4.13 for the interpolation, with our own scripts for the force constants and sums", "known_error": "In our tests on crystals that r²SCAN makes magnetic metals, the highest optical frequency at Γ, without any longitudinal shift, was typically 4% from the measured one and at worst 19% (12 crystals), but it gave a stable ferromagnet (hcp Co) a large imaginary mode in two programs."}, "notes": ["The force constants are from frozen waves at 3 distinct wavevectors, on a superlattice that is at least 9 Å across.", "The electrons are smeared by 0.15 eV, which weakens any anomaly that comes from the Fermi surface.", "On a superlattice under 10 Å across the displacements may be off by 5% or more, since it has few of the long waves on which they rest.", "The sums over the modes are given whether or not the crystal survives to each temperature, and leave out anharmonicity, thermal expansion, the electrons' part and the spins' part.", "The k-points can move a metal's low modes far: in our tests a denser mesh raised one by half in one metal, and made a large imaginary one real in another.", "An instability that the Fermi surface causes between the calculated wavevectors could be missed, as could a weak one to a uniform strain.", "The Debye temperature is that of a Debye spectrum with the same mean frequency, and can lie far from the usual one, which rests on the sound waves.", "The dispersion's lines are in the reciprocal axes of the conventional cell, and run from Γ up to the wave that doubles the primitive cell. A point with * is interpolated, which is least sure for the lowest branches, and can make a real mode imaginary. On a superlattice under 10 Å across, a low mode with * can be off by half or more, as one was in our test of HfVGe.", "The remaining notes are on the crystal's structure and ground state.", "r²SCAN can give a metal moments that are too large, or that the real one lacks, and can choose the wrong order."], "values": {"has_imaginary_modes": false, "highest_frequency_cm-1": 349, "optical_frequencies_at_gamma_cm-1": [65, 65, 144, 144, 144, 172, 172, 172, 205, 341, 341, 341], "frequencies_at_zone_boundary_cm-1": {"H": [53, 53, 53, 119, 119, 119, 172, 172, 228, 228, 228, 273, 297, 297, 297], "N": [65, 76, 96, 102, 107, 115, 118, 145, 159, 170, 221, 248, 288, 321, 349]}, "dispersion_cm-1": {"(ζ, 0, 0)": {"ζ = 0": [0, 0, 0, 65, 65, 144, 144, 144, 172, 172, 172, 205, 341, 341, 341], "ζ = 1/4*": [48, 48, 62, 72, 75, 137, 137, 149, 173, 173, 177, 207, 336, 336, 339], "ζ = 1/2*": [56, 73, 73, 91, 120, 120, 133, 159, 187, 187, 198, 214, 323, 323, 333], "ζ = 3/4*": [53, 63, 63, 111, 117, 117, 163, 169, 213, 213, 223, 241, 307, 307, 317], "ζ = 1": [53, 53, 53, 119, 119, 119, 172, 172, 228, 228, 228, 273, 297, 297, 297]}, "(ζ, ζ, 0)": {"ζ = 0": [0, 0, 0, 65, 65, 144, 144, 144, 172, 172, 172, 205, 341, 341, 341], "ζ = 1/8*": [30, 35, 56, 65, 67, 141, 143, 144, 170, 171, 176, 206, 337, 338, 342], "ζ = 1/4*": [58, 60, 65, 74, 97, 132, 139, 144, 164, 170, 194, 210, 324, 332, 345], "ζ = 3/8*": [64, 74, 84, 85, 114, 119, 128, 144, 160, 170, 217, 225, 304, 324, 347], "ζ = 1/2": [65, 76, 96, 102, 107, 115, 118, 145, 159, 170, 221, 248, 288, 321, 349]}, "(ζ, ζ, ζ)": {"ζ = 0": [0, 0, 0, 65, 65, 144, 144, 144, 172, 172, 172, 205, 341, 341, 341], "ζ = 1/4*": [70, 70, 75, 75, 102, 132, 138, 138, 163, 163, 195, 222, 313, 339, 339], "ζ = 1/2*": [98, 98, 98, 108, 108, 108, 121, 121, 169, 169, 169, 238, 325, 325, 325], "ζ = 3/4*": [64, 75, 75, 102, 114, 114, 153, 153, 170, 208, 208, 248, 305, 305, 338], "ζ = 1": [53, 53, 53, 119, 119, 119, 172, 172, 228, 228, 228, 273, 297, 297, 297]}}, "density_of_states": {"bin_width_cm-1": 20, "percent_of_modes": [0, 0, 3, 13, 9, 12, 7, 9, 9, 4, 6, 3, 3, 0, 2, 6, 7, 5]}, "mean_frequency_cm-1": 172, "mean_frequency_by_element_cm-1": {"Mn": 276, "Ga": 146}, "debye_temperature_of_the_mean_frequency_K": 330, "widest_gap_cm-1": 15, "branch_groups": [{"branches": 12, "range_cm-1": [0, 273], "kinetic_energy_percent": {"Ga": 93}}, {"branches": 3, "range_cm-1": [288, 349], "kinetic_energy_percent": {"Mn": 71, "Ga": 29}}], "zero_point_energy_meV_per_atom": 32.0, "vibrational_free_energy_meV_per_atom": {"50 K": 31, "100 K": 27, "200 K": 8, "298 K": -22, "600 K": -158, "1000 K": -397}, "vibrational_entropy_J_per_K_mol_atoms": {"50 K": 3.8, "100 K": 11.9, "200 K": 25.0, "298 K": 34.0, "600 K": 50.8, "1000 K": 63.4}, "isochoric_heat_capacity_J_per_K_mol_atoms": {"50 K": 7.8, "100 K": 15.6, "200 K": 21.5, "298 K": 23.3, "600 K": 24.5, "1000 K": 24.8}, "isochoric_specific_heat_at_298_K_J_per_g_K": 0.348, "mean_on_site_force_constant_N_per_m": {"Mn": 266, "Ga": 109}, "rms_displacement_along_one_axis_at_298_K_Å": {"Mn": 0.06, "Ga": 0.098}, "rms_displacement_along_one_axis_at_0_K_Å": {"Mn": 0.036, "Ga": 0.046}}, "measured": ["Measured: Debye temperature 389 K (cubic PtHg4 type, calorimetric, relaxation calorimetry)."], "structure": {"cell": {"a": 5.568}, "sites": [["Mn", "2a", 0, 0, 0], ["Ga", "8c", 0.25, 0.25, 0.25]], "relaxed_in": "r²SCAN", "starting_structure": "a calculated one from the Materials Project"}, "ground_state": {"method": "r²SCAN", "program": "dft", "energy_above_hull_meV_per_atom": 0, "magnetic_order": "antiferromagnetic"}, "notes_on_the_results": {"notes": ["The zone's boundary is listed only where a wave doubles the cell. The softest mode there has 100% of its kinetic energy on Ga. Ga moves furthest.", "The forces are those of its calculated antiferromagnetic order at 0 K."]}, "run_times": {"this_property": ["r²SCAN single point (10 atoms, 500 k-points, spin-polarised): 60 s on 4 vCPUs (AMD EPYC).", "r²SCAN single point, 6 runs (spin-polarised): from 82 s (10 atoms, 500 k-points) to 8.7 min (20 atoms, 250 k-points) on 16 vCPUs, summing to 25 min.", "phonopy, phonon spectrum and thermal properties from given force constants (5 atoms): 2 s on 4 vCPUs (AMD EPYC).", "phonopy, phonon density of states from given force constants (5 atoms): 2 s on 4 vCPUs (AMD EPYC).", "phonopy, phonon dispersion from given force constants (5 atoms): 2 s on 4 vCPUs (AMD EPYC).", "Together these used 6.7 vCPU-hours."]}}